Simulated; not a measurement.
{"formula": "Ag3FeV2O8", "space_group": "C2/c", "property": "lattice thermal conductivity", "of": {"temperature_K": 300}, "method": {"name": "the phonons' Boltzmann equation with three-phonon, four-phonon and isotope scattering but none by spins, and wave-like tunnelling between branches, on forces from r²SCAN+U", "program": "The DFT code, phono3py 4.13 and FourPhonon 1.3, with our own scripts for the force constants", "known_error": "In our test of r²SCAN near 300 K on 7 crystals with such strongly damped phonons, it was typically a factor of 1.4 from the measured value, and mostly too low. None of those was a metal or a magnet, or held hydrogen."}, "notes": ["The conductivity is a mean over directions, for the perfect lattice as it is at 0 K, whether or not that survives to this temperature.", "The force constants were fitted to the forces in 36 randomly displaced supercells, with Born charges found by perturbation theory with PBEsol+U, on the crystal as relaxed in that, with a U of 3.5 eV on Fe and 2.4 eV on V.", "The strongest bonds set the cubic forces' share, which says little of a loosely held atom.", "The carriers' medians are weighted by the heat that each mode carries, and that of the free path needn't be the product of the other two. These medians follow whichever modes still carry the heat, so more scattering can raise them.", "Branches are counted from the lowest at each wavevector.", "The phonons' mesh has 210 wavevectors, and a listed mode's share of the heat is that of all its equivalent wavevectors together. The modes nearest Γ also stand for the longer waves that the mesh misses, so their shares, and those of the lowest frequencies, depend on the mesh.", "Tunnelling between branches is in the conductivity, and is left out of the shares of the heat and of the medians.", "An element's sites are numbered in the order in which the structure lists them.", "The heat capacity and the diffusivity too are the vibrations' alone.", "Wavevectors q are in the reciprocal axes of the conventional cell.", "The remaining notes are on the crystal's structure and ground state.", "In our tests on oxides, the gap in r²SCAN with a U missed measured ones by 0.5 eV on average, and was about as often too wide as too narrow.", "r²SCAN+U can choose the wrong magnetic order, or give one to a crystal that really has none."], "caution": "Some of these results are doubtful; see the notes after them.", "values": {"conductivity_W_per_m_K": 0.95, "conductivity_by_axis_W_per_m_K": {"a": 1.1, "b": 0.95, "c": 0.79}, "isotopically_pure_conductivity_W_per_m_K": 0.95, "conductivity_in_100_nm_grains_W_per_m_K": 0.92, "conductivity_by_axis_within_one_100_nm_grain_W_per_m_K": {"a": 1.1, "b": 0.93, "c": 0.75}, "frequency_below_which_heat_is_carried_in_100_nm_grains_cm-1": {"50%": 67, "90%": 382}, "percent_of_heat_by_the_lowest_three_branches_in_100_nm_grains": 23, "lattice_thermal_diffusivity_mm2_per_s": 0.37, "isochoric_heat_capacity_MJ_per_m3_K": 2.55, "heat_carriers": {"median_free_path_nm": 1.7, "median_speed_km_per_s": 1.3, "median_lifetime_ps": 1.8, "percent_of_heat_capacity_that_carries_half_the_heat": 3.5}, "frequency_below_which_heat_is_carried_cm-1": {"50%": 61, "90%": 366}, "percent_of_heat_by_frequency_cm-1": {"0 to 100": 59, "100 to 200": 16, "200 to 300": 11, "300 to 400": 5, "400 to 500": 1, "500 to 600": 0, "600 to 700": 0, "700 to 800": 5, "over 800": 4}, "percent_of_heat_by_branch": {"1": 14, "2": 5, "3": 6, "4": 6, "5": 5, "6": 4, "7 to 84": 59}, "modes_that_carry_the_most_heat": [{"branch": 1, "at": "q = (1/5, 0, 0)", "equivalent_wavevectors": 2, "frequency_cm-1": 5, "speed_km_per_s": 3.2, "lifetime_ps": 15, "percent_of_heat": 5.1}, {"branch": 7, "at": "q = (0, 0, 1/3)", "equivalent_wavevectors": 2, "frequency_cm-1": 38, "speed_km_per_s": 3.6, "lifetime_ps": 6.3, "percent_of_heat": 3.5}, {"branch": 6, "at": "q = (0, 1/7, 0)", "equivalent_wavevectors": 2, "frequency_cm-1": 40, "speed_km_per_s": 2.6, "lifetime_ps": 5.6, "percent_of_heat": 1.9}, {"branch": 2, "at": "q = (1/5, 1/7, 0)", "equivalent_wavevectors": 4, "frequency_cm-1": 25, "speed_km_per_s": 1.6, "lifetime_ps": 7.9, "percent_of_heat": 1.7}, {"branch": 1, "at": "q = (1/5, 1/7, 0)", "equivalent_wavevectors": 4, "frequency_cm-1": 18, "speed_km_per_s": 1.6, "lifetime_ps": 7.1, "percent_of_heat": 1.4}, {"branch": 1, "at": "q = (0, 1/7, 0)", "equivalent_wavevectors": 2, "frequency_cm-1": 18, "speed_km_per_s": 1.6, "lifetime_ps": 10, "percent_of_heat": 1.4}, {"branch": 2, "at": "q = (1/5, 0, 0)", "equivalent_wavevectors": 2, "frequency_cm-1": 12, "speed_km_per_s": 1.6, "lifetime_ps": 14, "percent_of_heat": 1.2}, {"branch": 1, "at": "q = (0, 0, 1/3)", "equivalent_wavevectors": 2, "frequency_cm-1": 10, "speed_km_per_s": 1.2, "lifetime_ps": 18, "percent_of_heat": 1.1}], "heat_capacity_weighted_anharmonic_linewidth_percent_of_frequency": 6.1, "cubic_forces_at_classical_thermal_displacements_percent_of_harmonic": 17, "four_phonon_percent_of_heat_carrying_phonons_scattering": 12, "tunnelling_percent_of_conductivity": 50}, "structure": {"cell": {"a": 9.834, "b": 5.068, "c": 14.479, "beta": 95.15}, "sites": [["Ag", "4e", 0, 0.0375, 0.25], ["Ag", "8f", 0.1575, 0.444, 0.6484], ["Fe", "4a", 0, 0, 0], ["V", "8f", 0.1674, 0.4645, 0.8972], ["O", "8f", 0.0562, 0.1914, 0.8851], ["O", "8f", 0.1094, 0.3227, 0.4751], ["O", "8f", 0.1658, 0.1398, 0.0734], ["O", "8f", 0.1647, 0.3708, 0.2952]], "relaxed_in": "r²SCAN+U (U = 2.5 eV on Fe and 1 eV on V)", "starting_structure": "a measured one from the Crystallography Open Database"}, "ground_state": {"method": "r²SCAN+U", "program": "dft", "energy_above_hull_meV_per_atom": 0, "magnetic_order": "antiferromagnetic"}, "notes_on_the_results": {"notes": ["The forces are those of the antiferromagnetic state that was calculated, at 0 K. Its spins then have less symmetry than the crystal, so the fit averages the force constants over their domains, and misses the harmonic forces by 2.5%. Heat that the spins carry is left out, and so is their scattering of phonons. That scattering would lower the lattice's part, above all where the spins are disordered. In our test at 300 K, MnF₂, MnO and MnTe, and NiO and Fe₂O₃ with a U, came out at 0.7 to 1.4 times their measured conductivities, but Cr₂O₃ at 3.4 times.", "The conductivity would be 11% higher without four-phonon scattering, and unchanged in the relaxation-time approximation.", "Our own correction for the longest sound waves, which phono3py's mesh samples poorly, gives 5% of the conductivity.", "The grains' walls are taken to scatter every phonon. The conductivity in grains includes 0.47 W/(m K) of tunnelling, which was calculated again with the walls' scattering added to the modes' widths. The values by axis within one grain include tunnelling.", "Tunnelling isn't calculated again for the mean values without four-phonon scattering and with one isotope of each element, but is held at 0.47 W/(m K).", "By the fitted force constants, the lowest optical mode at Γ is 21 cm⁻¹, moving the atoms mostly along a, with 48% of its kinetic energy on Ag (47% on Ag2), 23% on O, 18% on V and 12% on Fe; and the lowest mode of the waves that double the cell, at q = (0, 0, 1/2), is 14 cm⁻¹, moving the atoms mostly along a, with 55% of its kinetic energy on Ag (38% on Ag2 and 17% on Ag1), 20% on O and 16% on V. Under 40 cm⁻¹ the fit can be off by tens of cm⁻¹, and can hide a weak instability. A mode can be low because its atoms are heavy, so these shares needn't show which atom is held most loosely.", "At 300 K its phonons are strongly damped. Heat then also shifts their frequencies, which is left out, and can change the value by a third or more.", "A separate calculation of its harmonic spectrum, by frozen waves, found no imaginary mode at its own wavevectors."]}, "run_times": {"this_property": ["Drawing of randomly displaced supercells: 5 s on 4 vCPUs (AMD EPYC).", "r²SCAN+U single point, 40 runs (spin-polarised): from 72 s (168 atoms, 4 k-points) to 10 min (280 atoms, 2×2×2 k-mesh) on 16 vCPUs (AMD EPYC), summing to 2.1 h.", "PBEsol+U single point, 2 runs (56 atoms, spin-polarised): 25 s (16 k-points) and 51 s (60 k-points) on 16 vCPUs (AMD EPYC).", "PBEsol+U relaxation (56 atoms, 16 k-points, spin-polarised, 11 steps): 62 s on 16 vCPUs (AMD EPYC).", "PBEsol+U single point with band energies, 2 runs (56 atoms, 60 k-points, spin-polarised): 95 s (bands at 46 k-points) and 2.5 min (bands at 72 k-points) on 16 vCPUs (AMD EPYC).", "PBEsol+U DFPT permittivity and Born charges with their ground state (56 atoms, 36 k-points, further k-points of its own for the field's response, spin-polarised): 12 min on 16 vCPUs (AMD EPYC).", "phono3py and FourPhonon, phonon Boltzmann transport with three-phonon scattering and randomly sampled four-phonon processes, after a fit of force constants to given forces (28 atoms, 210 three-phonon q-points): 11 min on 16 vCPUs (AMD EPYC).", "Together these used 41 vCPU-hours."]}}